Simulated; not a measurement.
{"formula": "Sr3Al2N4", "space_group": "C2/c", "property": "elastic stiffness", "method": {"name": "r²SCAN, from the stresses under strains of about 1% with the atoms relaxed, at 0 K", "program": "dft", "known_error": "In our tests of r²SCAN on semiconductors and insulators without moments, the bulk modulus was typically 6% from the measured one (167 crystals), and the shear modulus 4%, mostly too high (57)."}, "notes": ["The constants are the independent ones, in Voigt's notation, with x along a and y in the plane of a and b.", "The first three moduli are a polycrystal's, as Hill's means of Reuss's and Voigt's bounds, and they give the sound speeds and the Debye temperature. The hydrostatic bulk modulus is a single crystal's, in the limit of zero pressure. The minimum conductivity is Cahill's estimate of what vibrations alone would carry in the same solid fully disordered, at high temperature, and isn't the crystal's.", "An elastically stable crystal can still have unstable vibrations.", "The remaining notes are on the crystal's structure and ground state.", "The gap in r²SCAN is typically 20 to 30% too narrow, by our tests."], "values": {"bulk_modulus_GPa": 101, "shear_modulus_GPa": 57.4, "young_modulus_GPa": 145, "poisson_ratio": 0.26, "elastically_stable": true, "elastic_constants_GPa": {"C11": 172, "C12": 67.8, "C13": 66.9, "C22": 184, "C23": 58.9, "C33": 166, "C44": 71.5, "C55": 58.8, "C66": 64.0, "C15": -27.3, "C25": 13.9, "C35": 12.0, "C46": 12.0}, "density_g_per_cm3": 4.52, "hydrostatic_bulk_modulus_GPa": 101, "bulk_modulus_bounds_GPa": [101, 101], "shear_modulus_bounds_GPa": [54.1, 60.7], "universal_anisotropy_index": 0.61, "bulk_over_shear_modulus": 1.76, "young_moduli_along_x_y_z_GPa": [112, 142, 127], "linear_compressibilities_along_x_y_z_per_TPa": [3.17, 3.1, 3.66], "longitudinal_sound_speed_km_per_s": 6.27, "transverse_sound_speed_km_per_s": 3.57, "mean_sound_speed_km_per_s": 3.96, "debye_temperature_K": 476, "minimum_lattice_thermal_conductivity_W_per_m_K": 1.2}, "measured": ["Measured on Sr3Al2N4 (orthorhombic): density 4.38 g/cm³ (single crystal, calculated from lattice parameters)."], "structure": {"cell": {"a": 11.154, "b": 8.613, "c": 5.718, "beta": 93.56}, "sites": [["Sr", "4e", 0, 0.1022, 0.25], ["Sr", "8f", 0.1207, 0.3614, 0.5597], ["Al", "8f", 0.2082, 0.1183, 0.9239], ["N", "8f", 0.1281, 0.3102, 0.0178], ["N", "8f", 0.1726, 0.0631, 0.6033]], "relaxed_in": "r²SCAN", "starting_structure": "a calculated one from the Alexandria database"}, "ground_state": {"method": "r²SCAN", "program": "dft", "energy_above_hull_meV_per_atom": 49, "magnetic_order": "none"}, "notes_on_the_results": {"notes": ["The remaining notes are on the crystal's structure and ground state.", "The crystal lies 49 meV per atom above another structure of this formula, one from the Materials Project in space group Pnna."]}, "run_times": {"this_property": ["r²SCAN relaxation in a fixed cell for the elastic constants, 9 runs (18 atoms, 64 k-points): from 7 s (4 steps) to 26 s (5 steps) on 16 vCPUs, summing to 2.0 min."]}}